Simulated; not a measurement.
{"formula": "CuAg4", "space_group": "C2/m", "property": "orbital make-up of the electronic states", "method": {"name": "r²SCAN, with Löwdin's projections of the states", "program": "our DFT code", "known_error": "In our tests on 61 crystals, our DFT code and VASP agreed within 0.05 eV on a centre and 1 point on a share nine times in ten, but another choice of orbitals often changes a share by 10 to 60% of itself, and typically moves a centre by 0.1 eV, or by 0.3 for an early metal's d and 0.7 for a metal's p."}, "notes": ["Our DFT code projects the states on free atoms' orbitals, made orthogonal by Löwdin's method, and our own script averages over energy, so counts and shares are approximate.", "A shell's centre is the mean energy of the middle 80% of its filled states, over all its element's atoms, and its marks are the means around their 10% and 90% points. Its count includes its share of the bonds, so a formally empty shell has one too.", "Energies are from the Fermi level, and states are counted down to −12 eV. A shell may have gaps between its marks, so its centre is a mean and needn't be a level. Weight in a distant band can pull a mark far out, and the centre too.", "Densities of states are of both spins, and are converged to about 5%, except beside narrow peaks and in dips. Those at the Fermi level are averaged over about 0.1 eV, so beside a steep edge they take in its tail."], "caution": "Some of these results are doubtful; see the notes after them.", "structure": {"cell": {"a": 9.584, "b": 2.898, "c": 11.763, "beta": 99.1}, "sites": [["Cu", "4i", 0.1719, 0, 0.0467], ["Ag", "4i", 0.0589, 0, 0.3392], ["Ag", "4i", 0.2345, 0, 0.7659], ["Ag", "4i", 0.3534, 0, 0.4471], ["Ag", "4i", 0.4692, 0, 0.1243]], "relaxed_in": "r²SCAN", "starting_structure": "a calculated one from the Open Quantum Materials Database"}, "values": {"filled_shells": {"Cu 3d": {"electrons_per_atom": 9.8, "centre_eV": -2.58, "lower_mark_eV": -4.2, "upper_mark_eV": -1.9}, "Ag 4d": {"electrons_per_atom": 9.9, "centre_eV": -4.84, "lower_mark_eV": -6.2, "upper_mark_eV": -3.4}}, "states_at_the_fermi_level_per_eV_per_atom": 0.27, "mean_states_per_eV_per_atom_in_ranges_from_the_fermi_level": {"−1.5 to 0 eV": 0.26, "−0.3 to 0 eV": 0.27, "0 to 0.3 eV": 0.25, "0 to 1.5 eV": 0.26}, "shares_at_the_fermi_level_percent": {"Ag 4d": 12, "Cu 3d": 7, "the rest": 82}, "states_at_the_fermi_level_per_eV_per_atom_of_its_element": {"Cu 3d": 0.089, "Ag 4d": 0.039}}, "ground_state": {"method": "r²SCAN", "program": "our DFT code", "energy_above_hull_meV_per_atom": 45, "magnetic_order": "none"}, "notes_on_the_results": {"notes": ["Within 1.5 eV of the Fermi level the density of states, per eV and atom and averaged over about 0.1 eV, is highest (0.31) at the lower end of that range. Within 1.5 eV of the Fermi level it is lowest (0.24) at −0.65 eV.", "The rest of the states lies in shells that aren't named, such as most elements' outer s, or in no orbital, as between the atoms. At the Fermi level it is so large that the named shells are a poor description. Most metals' empty p shells aren't projected on, so their neighbours' counts and shares take in part of that weight.", "The remaining notes are on the crystal's structure and ground state.", "Another structure of this formula, one from OQMD in space group P4/nmm, lies 12 meV per atom below the crystal."]}, "run_times": {"this_property": ["Our DFT code, r²SCAN single point with density of states (10 atoms, 507 k-points, 3,456-point k-mesh for the density of states): 79 s on 16 vCPUs (AMD EPYC)."]}}